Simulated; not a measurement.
{"formula": "Cu2InGaS4", "space_group": "I-4", "property": "elastic stiffness", "method": {"name": "r²SCAN, from the stresses under strains of about 1% with the atoms relaxed, at 0 K", "program": "dft", "known_error": "In our tests of r²SCAN on semiconductors and insulators without moments, the bulk modulus was typically 6% from the measured one (167 crystals), and the shear modulus 4%, mostly too high (57)."}, "notes": ["The constants are the independent ones, in Voigt's notation, with x along a and y in the plane of a and b.", "The first three moduli are a polycrystal's, as Hill's means of Reuss's and Voigt's bounds, and they give the sound speeds and the Debye temperature. The hydrostatic bulk modulus is a single crystal's, in the limit of zero pressure. The minimum conductivity is Cahill's estimate of what vibrations alone would carry in the same solid fully disordered, at high temperature, and isn't the crystal's.", "An elastically stable crystal can still have unstable vibrations.", "The remaining notes are on the crystal's structure and ground state.", "r²SCAN puts Cu's and Ag's filled d levels too high, so such a compound's gap is typically 0.6 to 1.1 eV too narrow, and can close."], "structure": {"cell": {"a": 5.416, "c": 10.839}, "sites": [["Cu", "2a", 0, 0, 0], ["Cu", "2c", 0, 0.5, 0.25], ["In", "2b", 0, 0, 0.5], ["Ga", "2d", 0, 0.5, 0.75], ["S", "8g", 0.2342, 0.2363, 0.8685]], "relaxed_in": "r²SCAN", "starting_structure": "a calculated one from the Open Quantum Materials Database"}, "values": {"bulk_modulus_GPa": 79.1, "shear_modulus_GPa": 32.3, "young_modulus_GPa": 85.2, "poisson_ratio": 0.32, "elastically_stable": true, "elastic_constants_GPa": {"C11": 104, "C12": 64.8, "C13": 66.7, "C33": 107, "C44": 45.4, "C66": 44.7, "C16": -0.7}, "density_g_per_cm3": 4.59, "hydrostatic_bulk_modulus_GPa": 79.1, "bulk_modulus_bounds_GPa": [79.1, 79.1], "shear_modulus_bounds_GPa": [29.6, 34.9], "universal_anisotropy_index": 0.9, "bulk_over_shear_modulus": 2.45, "young_moduli_along_x_y_z_GPa": [54.3, 54.3, 54.2], "linear_compressibilities_along_x_y_z_per_TPa": [4.37, 4.37, 3.91], "longitudinal_sound_speed_km_per_s": 5.16, "transverse_sound_speed_km_per_s": 2.65, "mean_sound_speed_km_per_s": 2.97, "debye_temperature_K": 326, "minimum_lattice_thermal_conductivity_W_per_m_K": 0.79}, "ground_state": {"method": "r²SCAN", "program": "dft", "energy_above_hull_meV_per_atom": 4, "magnetic_order": "none"}, "run_times": {"this_property": ["r²SCAN relaxation in a fixed cell for the elastic constants, 5 runs (8 atoms, 432 k-points): from 26 s (2 steps) to 2.5 min (5 steps) on 16 vCPUs, summing to 5.9 min."]}}